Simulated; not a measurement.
{"formula": "Nb2GaN", "space_group": "P6_3/mmc", "property": "orbital make-up of the electronic states", "method": {"name": "r²SCAN, with Löwdin's projections of the states", "program": "our DFT code", "known_error": "In our tests on 61 crystals, our DFT code and VASP agreed within 0.05 eV on a centre and 1 point on a share nine times in ten, but another choice of orbitals often changes a share by 10 to 60% of itself, and typically moves a centre by 0.1 eV, or by 0.3 for an early metal's d and 0.7 for a metal's p."}, "notes": ["Our DFT code projects the states on free atoms' orbitals, made orthogonal by Löwdin's method, and our own script averages over energy, so counts and shares are approximate.", "A shell's centre is the mean energy of the middle 80% of its filled states, over all its element's atoms, and its marks are the means around their 10% and 90% points. Its count includes its share of the bonds, so a formally empty shell has one too.", "What a shell has below the lowest energy that is counted, as in the 2s bands of N, O and F, is left out, so its count can be short.", "Energies are from the Fermi level, and states are counted down to −12 eV, or −17 for Ga 4s. A shell may have gaps between its marks, so its centre is a mean and needn't be a level. Weight in a distant band can pull a mark far out, and the centre too.", "Densities of states are of both spins, and are converged to about 5%, except beside narrow peaks and in dips. Those at the Fermi level are averaged over about 0.1 eV, so beside a steep edge they take in its tail.", "The rest of the states lies in shells that aren't named, such as most elements' outer s, or in no orbital, as between the atoms. Most metals' empty p shells aren't projected on, so their neighbours' counts and shares take in part of that weight."], "values": {"filled_shells": {"Nb 4d": {"electrons_per_atom": 3.9, "centre_eV": -3.14, "lower_mark_eV": -6.8, "upper_mark_eV": -0.7}, "Ga 4s": {"electrons_per_atom": 1.1, "centre_eV": -6.8, "lower_mark_eV": -9.7, "upper_mark_eV": -3.5}, "Ga 4p": {"electrons_per_atom": 2.1, "centre_eV": -3.54, "lower_mark_eV": -7.9, "upper_mark_eV": -1.7}, "N 2p": {"electrons_per_atom": 4.0, "centre_eV": -6.04, "lower_mark_eV": -7.3, "upper_mark_eV": -3.4}}, "states_at_the_fermi_level_per_eV_per_atom": 0.28, "mean_states_per_eV_per_atom_in_ranges_from_the_fermi_level": {"−1.5 to 0 eV": 0.4, "−0.3 to 0 eV": 0.23, "0 to 0.3 eV": 0.35, "0 to 1.5 eV": 0.66}, "shares_at_the_fermi_level_percent": {"Nb 4d": 86, "N 2p": 6, "Ga 4p": 5, "Ga 4s": 2, "the rest": 2}, "states_at_the_fermi_level_per_eV_per_atom_of_its_element": {"Nb 4d": 0.48, "Ga 4s": 0.02, "Ga 4p": 0.053, "N 2p": 0.062}}, "structure": {"cell": {"a": 2.984, "c": 14.337}, "sites": [["Nb", "4f", "1/3", "2/3", 0.5953], ["Ga", "2c", "1/3", "2/3", 0.25], ["N", "2a", 0, 0, 0]], "relaxed_in": "r²SCAN", "starting_structure": "a calculated one from the Open Quantum Materials Database"}, "ground_state": {"method": "r²SCAN", "program": "our DFT code", "energy_above_hull_meV_per_atom": 82, "magnetic_order": "none"}, "notes_on_the_results": {"notes": ["Within 1.5 eV of the Fermi level the density of states, per eV and atom and averaged over about 0.1 eV, is highest (1.14) at +1.25 eV. Within 1.5 eV of the Fermi level it is lowest (0.21) at −0.25 eV."]}, "run_times": {"this_property": ["Our DFT code, r²SCAN single point with density of states (8 atoms, 588 k-points, 3,125-point k-mesh for the density of states): 24 s on 4 vCPUs (AMD EPYC)."]}}